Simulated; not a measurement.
{"series": "Ions by the loss of Me from MMe2(iPr-amd), in the gas", "what_changes": "the central atom, M", "about": "These values are gathered from the members' own records, and the series may have further members that aren't given here. A pair of members is compared in the methods that have both. The methods disagree on it if two put it in opposite orders, each by more than any stated margin, and it's otherwise too close to tell if one is within that margin. Signs are counted likewise. A percentage is null where the mean size is within the margin. Agreement between methods doesn't show that they're right.", "quantities": [{"quantity": "the threshold at 0 K of dissociative attachment, with the electron on what is lost, in eV", "methods_and_checks": ["A threshold is the least energy that an electron has to bring for the parts at rest, with no barrier or resonance calculated, and a negative one means that the step gives out energy. Single points in PySCF, in a triple-zeta basis with diffuse functions (quadruple zeta for CCSD(T)), on ωB97X-D3(BJ) structures, with a shared spin–orbit shift and, unless the value is vertical, zero-point energy. A member may never have been made. Each ion has the lowest form that any start reached. Other isomers weren't searched for, and may lie lower. Thresholds of attachment aren't checked against measurements."], "members": [{"member": "e⁻ + AlMe2(iPr-amd) → AlMe(iPr-amd) + CH3⁻", "ωB97M-V": 3.76, "PBE0-D3(BJ)": 3.6, "r²SCAN-D4": 3.51, "B2GP-PLYP-D3(BJ)": 3.67}, {"member": "e⁻ + GaMe2(iPr-amd) → GaMe(iPr-amd) + CH3⁻", "ωB97M-V": 3.31, "PBE0-D3(BJ)": 3.32, "r²SCAN-D4": 3.19, "B2GP-PLYP-D3(BJ)": 3.35}, {"member": "e⁻ + InMe2(iPr-amd) → InMe(iPr-amd) + CH3⁻", "ωB97M-V": 2.79, "PBE0-D3(BJ)": 2.78, "r²SCAN-D4": 2.64, "B2GP-PLYP-D3(BJ)": 2.8}], "agreement": {"margin": 0.05, "all methods": {"on_each_member's_sign": {"agree": 3, "disagree": 0}, "on_each_pair's_order": {"agree": 3, "disagree": 0}}, "PBE0-D3(BJ) against ωB97M-V": {"on_each_member's_sign": {"agree": 3, "disagree": 0}, "on_each_pair's_order": {"agree": 3, "disagree": 0}, "mean_difference": -0.0533, "mean_absolute_difference_as_percent_of_the_mean_size": 1.8, "mean_absolute_difference_in_changes_between_members_as_percent_of_their_mean_size": 17.5}, "r²SCAN-D4 against ωB97M-V": {"on_each_member's_sign": {"agree": 3, "disagree": 0}, "on_each_pair's_order": {"agree": 3, "disagree": 0}, "mean_difference": -0.173, "mean_absolute_difference_as_percent_of_the_mean_size": 5.3, "mean_absolute_difference_in_changes_between_members_as_percent_of_their_mean_size": 13.4}, "B2GP-PLYP-D3(BJ) against ωB97M-V": {"on_each_member's_sign": {"agree": 3, "disagree": 0}, "on_each_pair's_order": {"agree": 3, "disagree": 0}, "mean_difference": -0.0133, "mean_absolute_difference_as_percent_of_the_mean_size": 1.4, "mean_absolute_difference_in_changes_between_members_as_percent_of_their_mean_size": 13.4}}}, {"quantity": "the threshold at 0 K of dissociative ionisation, in eV", "methods_and_checks": ["A threshold is the least energy that an electron has to bring for the parts at rest, with no barrier or resonance calculated, and a negative one means that the step gives out energy. Single points in PySCF, in a triple-zeta basis with diffuse functions (quadruple zeta for CCSD(T)), on ωB97X-D3(BJ) structures, with a shared spin–orbit shift and, unless the value is vertical, zero-point energy. A member may never have been made. Each ion has the lowest form that any start reached. Other isomers weren't searched for, and may lie lower. The check that follows covers only the members that are marked as within it. On 16 measured thresholds of dissociative ionisation (of halomethanes, three hydrides and three carbonyls), ωB97M-V is off by a mean of 0.25 eV (2.1%), which passes the limit of 3% that was set beforehand, as do its trends."], "members": [{"member": "e⁻ + AlMe2(iPr-amd) → AlMe(iPr-amd)⁺ + CH3 + 2 e⁻", "ωB97M-V": 8.43, "PBE0-D3(BJ)": 8.36, "r²SCAN-D4": 8.3, "B2GP-PLYP-D3(BJ)": 8.34}, {"member": "e⁻ + GaMe2(iPr-amd) → GaMe(iPr-amd)⁺ + CH3 + 2 e⁻", "ωB97M-V": 8.32, "PBE0-D3(BJ)": 8.22, "r²SCAN-D4": 8.18, "B2GP-PLYP-D3(BJ)": 8.24}, {"member": "e⁻ + InMe2(iPr-amd) → InMe(iPr-amd)⁺ + CH3 + 2 e⁻", "ωB97M-V": 8.1, "PBE0-D3(BJ)": 7.95, "r²SCAN-D4": 7.88, "B2GP-PLYP-D3(BJ)": 7.98}], "agreement": {"margin": 0.05, "all methods": {"on_each_member's_sign": {"agree": 3, "disagree": 0}, "on_each_pair's_order": {"agree": 3, "disagree": 0}}, "PBE0-D3(BJ) against ωB97M-V": {"on_each_member's_sign": {"agree": 3, "disagree": 0}, "on_each_pair's_order": {"agree": 3, "disagree": 0}, "mean_difference": -0.107, "mean_absolute_difference_as_percent_of_the_mean_size": 1.3, "mean_absolute_difference_in_changes_between_members_as_percent_of_their_mean_size": 24.2}, "r²SCAN-D4 against ωB97M-V": {"on_each_member's_sign": {"agree": 3, "disagree": 0}, "on_each_pair's_order": {"agree": 3, "disagree": 0}, "mean_difference": -0.163, "mean_absolute_difference_as_percent_of_the_mean_size": 2.0, "mean_absolute_difference_in_changes_between_members_as_percent_of_their_mean_size": 27.3}, "B2GP-PLYP-D3(BJ) against ωB97M-V": {"on_each_member's_sign": {"agree": 3, "disagree": 0}, "on_each_pair's_order": {"agree": 3, "disagree": 0}, "mean_difference": -0.0967, "mean_absolute_difference_as_percent_of_the_mean_size": 1.2, "mean_absolute_difference_in_changes_between_members_as_percent_of_their_mean_size": 12.1}}}, {"quantity": "the threshold at 0 K of dissociative attachment, with the electron on what remains, in eV", "methods_and_checks": ["A threshold is the least energy that an electron has to bring for the parts at rest, with no barrier or resonance calculated, and a negative one means that the step gives out energy. Single points in PySCF, in a triple-zeta basis with diffuse functions (quadruple zeta for CCSD(T)), on ωB97X-D3(BJ) structures, with a shared spin–orbit shift and, unless the value is vertical, zero-point energy. A member may never have been made. Each ion has the lowest form that any start reached. Other isomers weren't searched for, and may lie lower. Thresholds of attachment aren't checked against measurements."], "members": [{"member": "e⁻ + AlMe2(iPr-amd) → AlMe(iPr-amd)⁻ + CH3", "ωB97M-V": 3.33, "PBE0-D3(BJ)": 3.22, "r²SCAN-D4": 3.08, "B2GP-PLYP-D3(BJ)": 3.3}, {"member": "e⁻ + GaMe2(iPr-amd) → GaMe(iPr-amd)⁻ + CH3", "ωB97M-V": 2.46, "PBE0-D3(BJ)": 2.47, "r²SCAN-D4": 2.25, "B2GP-PLYP-D3(BJ)": 2.49}, {"member": "e⁻ + InMe2(iPr-amd) → InMe(iPr-amd)⁻ + CH3", "ωB97M-V": 1.58, "PBE0-D3(BJ)": 1.54, "r²SCAN-D4": 1.3, "B2GP-PLYP-D3(BJ)": 1.5}], "agreement": {"margin": 0.05, "all methods": {"on_each_member's_sign": {"agree": 3, "disagree": 0}, "on_each_pair's_order": {"agree": 3, "disagree": 0}}, "PBE0-D3(BJ) against ωB97M-V": {"on_each_member's_sign": {"agree": 3, "disagree": 0}, "on_each_pair's_order": {"agree": 3, "disagree": 0}, "mean_difference": -0.0467, "mean_absolute_difference_as_percent_of_the_mean_size": 2.2, "mean_absolute_difference_in_changes_between_members_as_percent_of_their_mean_size": 6.9}, "r²SCAN-D4 against ωB97M-V": {"on_each_member's_sign": {"agree": 3, "disagree": 0}, "on_each_pair's_order": {"agree": 3, "disagree": 0}, "mean_difference": -0.247, "mean_absolute_difference_as_percent_of_the_mean_size": 10.0, "mean_absolute_difference_in_changes_between_members_as_percent_of_their_mean_size": 4.0}, "B2GP-PLYP-D3(BJ) against ωB97M-V": {"on_each_member's_sign": {"agree": 3, "disagree": 0}, "on_each_pair's_order": {"agree": 3, "disagree": 0}, "mean_difference": -0.0267, "mean_absolute_difference_as_percent_of_the_mean_size": 1.9, "mean_absolute_difference_in_changes_between_members_as_percent_of_their_mean_size": 6.3}}}]}